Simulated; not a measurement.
{"formula": "La5Si5I3", "space_group": "C2/m", "property": "a calculation that gave no result", "of": {"calculation": "a search for hops in a learned potential", "settings": {"ion": "I", "by": "interstitial"}}, "method": {"name": "a search for hops in a learned potential, for the crystal as relaxed in r²SCAN+rVV10", "program": "UPET 0.3.1, and the DFT code"}, "structure": {"cell": {"a": 24.085, "b": 4.268, "c": 15.749, "beta": 110.39}, "sites": [["La", "4i", 0.0171, 0, 0.2904], ["La", "4i", 0.0859, 0, 0.5631], ["La", "4i", 0.1637, 0, 0.8344], ["La", "4i", 0.262, 0, 0.6705], ["La", "4i", 0.3386, 0, 0.9421], ["Si", "4i", 0.2407, 0, 0.1892], ["Si", "4i", 0.2502, 0, 0.039], ["Si", "4i", 0.3279, 0, 0.318], ["Si", "4i", 0.4244, 0, 0.2934], ["Si", "4i", 0.4915, 0, 0.5731], ["I", "4i", 0.0597, 0, 0.9338], ["I", "4i", 0.1728, 0, 0.437], ["I", "4i", 0.4093, 0, 0.7957]], "relaxed_in": "r²SCAN+rVV10", "starting_structure": "a calculated one from the Materials Project"}, "ground_state": {"method": "r²SCAN+rVV10", "program": "dft", "energy_above_hull_meV_per_atom": 0, "magnetic_order": "none"}, "notes_on_the_results": {"notes": ["No barrier is given for interstitial I, since the search in the learned potential failed to reach the saddle of a hop that may decide the barrier, and a second search, in PET-OMat, gave no sound path either. So DFT had no sound path to calculate. The search ran in the learned potential PET-MAD, in a supercell of 78 atoms that repeats every 12.8 Å, with the crystal's lattice held. The interstitial and its saddles were then relaxed again in a cell of 312 atoms (20.3 Å), whose energies are given. The interstitial can rest in several forms. Form A is at (0.39, 0.00, 0.59), with 1 Si at 3.03 Å, 5 La at 3.26 to 3.48 Å and 3 I at 3.30 to 3.46 Å. Form B, which is 0.05 eV higher, is at (0.31, 0.00, 0.47), with 1 Si at 3.09 Å, 5 La at 3.24 to 3.48 Å and 3 I at 3.28 to 3.45 Å. Form C, which is 0.11 eV higher, is at (0.00, 0.50, 0.00), with 2 La at 3.43 Å and 6 I at 3.44 to 3.57 Å. Form D, which is 0.24 eV higher, is at (0.07, 0.50, 0.86), with 1 Si at 2.88 Å, 5 La at 3.15 to 3.29 Å and 3 I at 3.34 to 3.72 Å. Form E, which is 0.30 eV higher, is at (0.57, 0.50, 0.10), with 3 La at 3.22 to 3.44 Å, 1 Si at 3.93 Å and 4 I at 3.23 to 3.33 Å. Form F, which is 0.43 eV higher, is at (0.14, 0.00, 0.23), with 1 Si at 3.00 Å, 5 La at 3.23 to 3.42 Å and 3 I at 3.25 to 3.46 Å. Energies are counted from the interstitial's lowest form. The interstitial's lowest hops are one from form A to form C, in which 2 atoms move together, by 3.19 and 3.03 Å, with its saddle at 0.38 eV; one from form C to form F, in which 2 atoms move together, by 3.19 and 2.43 Å, at 0.49 eV (0.65 in the smaller cell); one from form F to form F, in which 2 atoms move together, by 2.43 and 2.42 Å, at 0.51 eV (0.75 in the smaller cell); one from form E to form E, in which 2 atoms move together, by 2.62 and 2.62 Å, at 0.53 eV (0.77 in the smaller cell); one from form A to form E, of 5.00 Å, at 0.53 eV (0.77 in the smaller cell). Of 49 candidate hops, 16 were followed to a saddle. As the potential relaxes them, without DFT, the hops that it followed to a saddle cross the crystal along b at 0.49 eV, which is at best an upper limit. That figure doesn't count as a value. Halfway along, and roughly relaxed by the potential in the smaller cell, one hop whose saddle wasn't reached lies at 0.24 eV. The search broke down there, so that is no result. The search was then repeated with PET-OMat as the potential. As the potential relaxes them, without DFT, the hops that it followed to a saddle cross the crystal along b at 0.34 eV, which is at best an upper limit. That figure doesn't count as a value. Halfway along, and roughly relaxed by the potential in the smaller cell, one hop whose saddle wasn't reached lies at 0.24 eV. The search broke down there, so that is no result. Every barrier, place, length and energy here, but the perfect crystal's, comes from structures that the learned potential relaxed and DFT didn't. Fixed settings of the search for hops, unless a run says otherwise: BFGS relaxes the defect's forms to 0.015 eV/Å or for 150 steps, whichever comes first. Each hop is first relaxed halfway along, in up to 5 of the roomiest ways past the atoms in between. Only hops that may bear on a barrier, and a few more, get a band, by one of those ways. Another way gets one only if its middle lies below that band's top, so a lower way can be missed. A band starts with 5 to 9 images between its ends, and has springs of 1 eV/Å² and the improved tangent. FIRE moves it to 0.3 eV/Å or for 25 steps, and then, with its top image climbing and looser limits for the others, to 0.04 eV/Å or for 80 steps. A band that passes a resting place is split there. A top image that hasn't settled is then moved on its own, by BFGS. A hop is given up if its ends relax to other places, if over 0.12 eV/Å is left on its top image, or if an atom jumps over 2.2 Å between images. In a larger cell BFGS relaxes each form and saddle to 0.01 eV/Å or for 110 steps, with a saddle kept from moving along its unstable mode, or along its band if none is found. It counts as lost there if its fastest atom's distance to one of its 4 nearest neighbours changes by over 0.3 Å. Any band still running 120 minutes into the search is stopped, and so is any relaxation at 180 minutes. Fixed settings of the denser bands in PET-MAD: up to 12 hops that still have no saddle, and may decide the easiest path or the barrier that was asked for, get such bands from two starts, and keep the lower. Those have 7 to 35 images between their ends, whatever number the run has set, and springs of 5 eV/Å². FIRE moves them whole for up to 250 steps, and only then do their top images climb, by BFGS. They are given up 220 minutes into the search, and in this potential the search's other two limits on time are 180 minutes longer than usual. Within one search, any second potential only recalculates the energies, with no atom moved, and its figures aren't given here."]}, "run_times": {"this_calculation": ["The learned potential PET-MAD, relaxations and nudged elastic bands for an interstitial's hops, then single points of the smaller cell in PET-OMat (79 atoms, at least 16 paths, minima and saddles relaxed again with 313 atoms): 31 min on 16 vCPUs (AMD EPYC).", "The learned potential PET-OMat, relaxations and nudged elastic bands for an interstitial's hops, then single points of the smaller cell in PET-MAD (79 atoms, at least 20 paths, minima and saddles relaxed again with 313 atoms): 26 min on 16 vCPUs (Intel Xeon).", "Together these used 15 vCPU-hours."]}}